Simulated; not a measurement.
{"film": "amorphous In–Zn oxide (In:Zn = 2:1)", "defect": "one added H", "series": "Added H atoms in amorphous In–Zn oxide (In:Zn = 2:1), from site to site", "method": "Plane-wave PAW DFT in our DFT code, at the one k-point (¼, ¼, ¼) and at the film's own fixed lattice. r²SCAN found the structures, with the middle of a smooth cutoff at 330 eV in the searches and then at 540 eV. HSE06, DD-PBE0 and HISS are single points at those structures, at 510 eV. DD-PBE0 has 1/ε∞ = 0.246 of exact exchange, by the film's calculated ε∞, and HISS is a double range-separated hybrid. An even number of electrons was relaxed without spin, and then tested for a lower magnetic state in r²SCAN, but in the hybrids only at saddles with a narrow gap. \"HSE06, relaxed\" is no single point, but has each structure converged again in HSE06. At each charge DFT relaxed starting structures about the site, and for a full shell that stayed there a learned potential proposed more. The lowest form at the site was taken, which needn't be the lowest in the cell. Where hops were searched, it then settled, step by step, into any lower minimum that it reaches with its electrons kept, either over less than 0.2 eV or, if that minimum is no hop away, by a way no higher than its lowest hop. Values are for the settled form unless they say otherwise. H was searched throughout one sphere, of radius 3.5 Å about an O, so its forms lie at different places. At +1 it's a hydroxyl. At −1 it was searched as H⁻ on metal, and separately as a hydroxyl beside two electrons that metals trap within 4.2 Å of the H, and a level takes the lower of those in each method unless it says otherwise. That second search mostly began by drawing two metals together as the O between them made way. It had no learned potential, hops or settling, so how fast its form arises is unknown, and charge 0 wasn't started from it. A formation energy has the Fermi level at the conduction edge, counts O from ½O₂ and H from ½H₂ at rest, and has Kumagai and Oba's correction for a charge's images. A level (q/q′) is the Fermi level at which those charges tie. Levels are counted from the same method's conduction edge in the perfect cell, with its atoms at rest, so a negative one is in the gap and a positive one in the band. That edge is at Γ, from a 2×2×2 mesh. Electrons that spread over more than a quarter of the atoms are the band's, and give no value. Atoms' shares and charges, lengths and harmonic wavenumbers are r²SCAN's. A free energy adds the ideal gas and three modes for each atom that comes or goes, and no other change in the film's vibrations or edges. To see whether the glass itself had relaxed, each full shell's form was undone, with any missing O put back in the best of up to 25 holes. A form one hop away wasn't, and may include such a gain. It's the end of one of the lowest few hops, and others may end lower. In, Ga and Zn count as bonded to O within 2.65, 2.35 and 2.5 Å, and to H within 2.45, 2.2 and 2.25. A bond to O is broken or made if it passes that by 0.15 Å on both sides. Coordinates are in Å from the O, the vacant site, the H or the middle of two H.", "film's_making": "The film is modelled by 8 cubic, periodic and stoichiometric cells of 168 atoms, with no surface and no hydrogen of their own. A learned potential cooled each from a melt, at 30 K/ps from 1,900 to 700 K, at no pressure. Most compositions were cooled more slowly, but those like this one then tend to crystallise. r²SCAN relaxed the cells to zero pressure, though a cube keeps a shear stress of about 1 GPa, and aged them: it put a vacancy (neutral, and +2) or a proton at each O, or a hydride beside each metal atom, relaxed, undid that and relaxed again, and kept any form that was over 0.04 eV lower with no O–O or metal–metal bond. A wider search can still find lower ones. A sputtered or ALD film isn't made so, and its structure may differ.", "known_errors": "At 34 sites r²SCAN's search was repeated with twice the effort and another seed. Of their 60 forms, 49 kept their energy within 0.05 eV. Seven came out lower, by up to 0.4 eV (about 30% of r²SCAN's gap), and four higher, by up to 0.75. Forms in five compositions were relaxed again in cells eight times as large, in r²SCAN at the lower cutoff and with no new search. Some bare vacancies then gave their electrons to the band, and fell by 0.4 to 1.5 eV (30% of r²SCAN's gap or more), so the small cell can hold forms that a film wouldn't. They were all three neutral ones whose filled level lay within 0.3 eV of the conduction edge, three of 13 from there to 0.7, and seven of nine at +1 within 0.6, but none of 13 deeper forms. With electrons kept at the defect, 39 levels moved by 0.05 eV (root mean square; 4% of that gap), and 81 formation energies by 0.06, but 20 others, in which more than five atoms move over 0.5 Å, by 0.18 (15%). At the same structures, 16 r²SCAN levels differed in VASP by 0.04 eV, and 40 formation energies by 0.07 (root mean squares; 3 and 5% of the gap). From each method's conduction edge, 29 levels lay on average 0.57 eV higher in r²SCAN than in the RPA with G₀W₀'s edge, and 0.40 higher in HSE06 (19 and 14% of G₀W₀'s gap). DD-PBE0's and HISS's differed from the RPA's by 2 and 5% of it (root mean squares), though their gaps are 17% wider. Those tests were made before the hydroxyl was searched at −1. With about twice the starts its energy stayed within 0.05 eV at 17 of 24 sites, fell at six, by up to 0.3 eV (about 25% of r²SCAN's gap), and rose at one, by 0.4. A site then also starts from the whole cell's other minima, which lowered about one in eight, by a median of 0.3 eV and up to 1.2. Others may be missed by as much. In cells eight times as large, 20 forms with two electrons trapped beside one H were relaxed again too. Five of the nine whose filled level lay over r²SCAN's conduction edge or within 0.3 eV of it gave them to the band, but none of 11 deeper ones. With their electrons kept, their levels moved by 0.05 eV (root mean square; 3% of r²SCAN's gap). With the hydroxyl, 13 r²SCAN levels differed in VASP by 0.02 eV (2% of the gap), and 11 lay on average 0.57 eV over the RPA's, HSE06's 0.36 over, DD-PBE0's 0.04 under and HISS's 0.06 over (19, 12, 1 and 2% of G₀W₀'s gap). The correction for images puts its whole charge at the H, which by a model of two point charges lowers its level by about 0.02 eV.", "lab_check": "We found no measured thermodynamic level or formation energy of this defect in an amorphous film, so those and their trends with composition are unchecked. r²SCAN and HSE06 make H a shallow donor in crystalline ZnO, In₂O₃ and β-Ga₂O₃, as H or muonium is observed to be, while DD-PBE0 and HISS put its (+1/−1) level 0.3 eV under β-Ga₂O₃'s conduction edge. In dense amorphous InGaZnO₄ each method makes the lowest H⁺ stabler than the lowest H⁻ up to the conduction edge, in all eight cells, and in HSE06 no neutral atom was stable at any of 58 sites, as measured carriers and muons imply. A hydroxyl beside two trapped electrons, which was searched after that check, is stabler than the cell's lowest H⁺ at the edge in one of them in DD-PBE0 and HISS, and in none in r²SCAN or HSE06. With no bar set, H⁻'s filled level there (at the 50 or so sites where it stood out from the valence band) was on average 27% shallower in HSE06 than a measured state that grows with H but may be OH's, and 3 to 6% deeper in HISS and DD-PBE0. Five of hydrogen's harmonic wavenumbers in crystalline ZnO and In₂O₃ were 5.3% from measured ones in r²SCAN (root mean square, with the stretches' anharmonicity taken out), which just misses our bar of 5%. HSE06's gap of amorphous InGaZnO₄ is 21% under measured ones, and DD-PBE0's and HISS's are 8 to 9% over.", "cell": {"atoms": "In48 Zn24 O96", "side_Å": 12.98, "film's_density_g/cm³": 6.48}, "site": "cell 5, site 96, an O that was chosen at random, apart from its cell's others", "cell's_gap_eV": {"r²SCAN": 0.92, "HSE06": 1.98, "DD-PBE0": 2.63, "HISS": 2.87, "HSE06, relaxed": 2.05}, "calculated_static_permittivity_in_the_correction": 14.2, "charges": [{"charge": "+1", "starting_structures": "53, of which 10 went to another place or bonding", "hydrogen_is": "a hydroxyl", "hydrogen": [{"nearest_O_Å": 0.994, "next_O_Å": 1.71, "between_those_O_Å": 2.68, "nearest_O's_metals": "In at 2.11 Å (5 O), In at 2.28 Å (6 O)", "Bader_charge_e": 0.61}], "from_the_chosen_site_Å": 2.41, "film's_change": {"furthest_move": "O by 0.46 Å", "bonds_broken": "3 In–O", "bonds_made": "1 In–O"}, "atoms_within_3.5_Å_xyz": "H 0.00 0.00 0.00; O 0.29 -0.43 0.85; O -0.64 1.06 -1.18; O -1.58 -1.75 -0.59; Zn -1.17 2.16 0.33; In 1.68 0.92 1.69; In -1.81 -0.97 1.54; Zn 1.10 1.40 -1.98; O 2.05 1.89 -0.22; In -1.88 -0.30 -2.12; O -2.12 1.11 1.67; In 0.35 -2.94 -0.12; O 1.60 -2.35 -1.79", "H's_wavenumbers_cm⁻¹": [3124, 1154, 956], "formation_energy_eV": {"r²SCAN": -1.62, "HSE06": -1.56, "DD-PBE0": -1.28, "HISS": -1.29, "HSE06, relaxed": -1.53}, "of_which_the_images'_correction_in_r²SCAN_eV": 0.09}, {"charge": "0", "searched_without": "any start from the hydroxyl beside trapped electrons, which with one electron may be a form too, and the lowest", "starting_structures": "2, of which 1 trapped their charge elsewhere in the film and 1 gave electrons to the conduction band", "no_form": "r²SCAN found none here, and the hybrids weren't tried."}, {"charge": "−1", "searched_as": "H⁻ on metal", "starting_structures": "45, of which 9 went to another place or bonding and 15 gave electrons to the conduction band", "hydrogen_is": "H on metal", "hydrogen": [{"nearest_O_Å": 2.664, "its_metals": "In at 1.92 Å (5 O), In at 1.97 Å (5 O), In at 2.22 Å (5 O)", "Bader_charge_e": -0.5}], "from_the_chosen_site_Å": 2.8, "film's_change": {"furthest_move": "O by 1.90 Å", "move_over_0.5_Å": "2 O and 1 Zn", "bonds_broken": "3 In–O and 1 Zn–O", "bonds_made": "2 In–O and 1 Zn–O"}, "atoms_within_3.5_Å_xyz": "H 0.00 0.00 0.00; In -0.95 0.75 -1.49; In 0.30 -1.44 1.31; In 2.01 0.93 -0.16; O 0.70 2.27 1.20; O 2.33 -0.60 1.26; O 0.68 -2.56 -0.68; O 0.90 1.84 -1.84; O -1.83 -1.32 1.71; O 0.13 -0.55 -2.85; O -2.75 -0.17 -1.09; In -0.99 1.61 2.30; O 0.21 -0.08 3.05; O -1.80 2.55 -0.52; Zn 1.58 -1.81 -2.26; O 2.99 -0.39 -1.64; Zn -3.36 -0.15 0.81", "H's_wavenumbers_cm⁻¹": [1474, 853, 626], "formation_energy_eV": {"r²SCAN": 1.8, "HSE06": 1.87, "DD-PBE0": 1.57, "HISS": 1.64, "HSE06, relaxed": 1.82}, "of_which_the_images'_correction_in_r²SCAN_eV": 0.07, "a_lower_form_one_hop_away": {"hop": "from H on metal to a hydroxyl", "barrier_in_r²SCAN_eV": 1.08, "formation_energy_eV": {"r²SCAN": 1.41, "HSE06": 1.32, "DD-PBE0": 1.03, "HISS": 1.25, "HSE06, relaxed": 1.27}}, "to_add_for_a_free_energy_eV": {"for its H, against 0.05 bar of H₂": {"100 °C": 0.3}}}, {"charge": "−1", "searched_as": "a hydroxyl beside two trapped electrons", "starting_structures": "98, of which 74 gave electrons to the conduction band, 9 went to another place or bonding and 3 trapped their charge elsewhere in the film, but the structure given came from a search of the whole cell, whose runs are in that one's record", "hydrogen_is": "a hydroxyl", "hydrogen": [{"nearest_O_Å": 0.986, "next_O_Å": 1.79, "between_those_O_Å": 2.74, "nearest_O's_metals": "In at 2.17 Å (6 O), In at 2.23 Å (6 O)", "Bader_charge_e": 0.6}], "trapped_electrons": {"of_the_highest_filled_level": "Zn with 3 O has 18% (and gains 0.43 e), In with 4 O has 17% (and gains 0.60 e)", "closest_of_those_metals": "Zn–In at 2.62 Å, against 3.54 in the perfect film"}, "from_the_chosen_site_Å": 2.39, "film's_change": {"furthest_move": "O by 2.33 Å", "move_over_0.5_Å": "7 O and 1 In", "bonds_broken": "6 In–O and 3 Zn–O", "bonds_made": "7 In–O and 3 Zn–O"}, "atoms_within_3.5_Å_xyz": "H 0.00 0.00 0.00; O 0.22 -0.36 0.89; O -0.64 1.10 -1.26; O -1.61 -1.71 -0.64; Zn -1.24 2.13 0.26; In -1.84 -0.95 1.50; In 1.59 1.09 1.74; Zn 1.12 1.42 -2.00; O 2.02 2.01 -0.15; In -1.92 -0.24 -2.16; In 0.32 -2.90 -0.11; O -2.56 1.04 1.27; O -0.05 2.59 1.93; O 1.55 -2.25 -1.75; O -0.81 -2.88 1.72", "H's_wavenumbers_cm⁻¹": [3299, 1075, 876], "trapped_electrons'_Kohn–Sham_level_eV": {"r²SCAN": 0.04, "HSE06": -0.42, "DD-PBE0": -1.03, "HISS": -0.84, "HSE06, relaxed": -0.51}, "formation_energy_eV": {"r²SCAN": 0.73, "HSE06": 0.65, "DD-PBE0": 0.37, "HISS": 0.64, "HSE06, relaxed": 0.58}, "of_which_the_images'_correction_in_r²SCAN_eV": 0.01}], "level_(+1/−1)_from_the_conduction_edge_eV": {"r²SCAN": 1.18, "HSE06": 1.11, "DD-PBE0": 0.82, "HISS": 0.96, "HSE06, relaxed": 1.06}, "that_level_with_each_form_at_−1_eV": {"searched as H⁻ on metal": {"r²SCAN": 1.71, "HSE06": 1.71, "DD-PBE0": 1.42, "HISS": 1.46, "HSE06, relaxed": 1.67}, "searched as a hydroxyl beside two trapped electrons": {"r²SCAN": 1.18, "HSE06": 1.11, "DD-PBE0": 0.82, "HISS": 0.96, "HSE06, relaxed": 1.06}}, "that_level_with_the_lower_forms_one_hop_away_eV": {"r²SCAN": 1.18, "HSE06": 1.11, "DD-PBE0": 0.82, "HISS": 0.96, "HSE06, relaxed": 1.06}, "stable_charge_at_the_conduction_edge,_before_any_hop": {"r²SCAN": "+1", "HSE06": "+1", "DD-PBE0": "+1", "HISS": "+1", "HSE06, relaxed": "+1"}, "those_methods_agree_on_it": true, "notes": ["In the first form at −1, the film doesn't go back once the defect is undone, but in r²SCAN stays 1.33 eV over where it began.", "In the second form at −1, in r²SCAN, the highest filled level lies over the conduction edge or within 0.3 eV of it, so in a larger cell the band may take its electrons.", "In the second form at −1, the film doesn't go back once the defect is undone, but in r²SCAN stays 1.16 eV over where it began."], "note_on_the_runs": "A run of rough relaxations has up to four, with the time of all and the steps of the longest.", "run_times": ["rough r²SCAN relaxations of a search, in our DFT code, 55 runs (168 to 169 atoms): 60 to 2,426 s each on 4 vCPUs (AMD EPYC, Intel Xeon).", "relaxations with a learned potential, and not DFT, 2 runs (169 atoms): 5 to 7 s each on one shared H100.", "rough r²SCAN relaxations of a search, in our DFT code, 3 runs (168 to 169 atoms): 51 to 248 s each on 8 vCPUs (AMD EPYC).", "r²SCAN relaxation and single point, in our DFT code, 7 runs (168 to 169 atoms): 171 to 442 s each on 8 vCPUs (AMD EPYC, Intel Xeon).", "single points in HSE06, DD-PBE0, HISS, with the search for lower states, in our DFT code, 3 runs (168 to 169 atoms): 37 to 50 s each on one H200.", "HSE06 relaxation and single point, in our DFT code, 2 runs (168 to 169 atoms): 25 s each on one H200.", "r²SCAN force constants by finite differences, in our DFT code, 3 runs (169 atoms): 222 to 412 s each on 8 vCPUs (AMD EPYC).", "HSE06 relaxation and single point, in our DFT code, 2 runs (169 atoms): 22 to 37 s each on one H100.", "the molecule H₂ in each method, in our DFT code (2 atoms): 141 s on 8 vCPUs (AMD EPYC).", "single points in HSE06, DD-PBE0, HISS, with the search for lower states, in our DFT code (169 atoms): 51 s on one H100.", "single points in r²SCAN, HSE06, DD-PBE0, HISS, with the search for lower states, in our DFT code (168 atoms): 121 s on one H200.", "single points in HSE06, with the search for lower states, in our DFT code (168 atoms): 36 s on one H200."]}